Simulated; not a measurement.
{"formula": "LaCrFeP2", "space_group": "I-4m2", "property": "relaxed structure and formation energy", "method": {"name": "r²SCAN", "program": "dft", "known_error": "On magnetic metals in our tests, it missed measured formation enthalpies by 0.08 eV per atom and volumes by 2% on average. Its competing phases and elements may have used any of our builds. Put on one zero, their energies agreed within 0.13 meV per atom in nine of ten, but about one magnetic run in fifty ended in another state."}, "notes": ["A learned potential took the relaxation's first steps, and DFT finished it. No distortion of lower symmetry was looked for, except any that an order of spins or orbitals brings, so the crystal may be unstable against one.", "The hull is built from a list of measured and predicted phases of these elements, in the same method. Most of those were relaxed by a learned potential and then loosely by DFT, which in a few left the potential's cell as it was.", "In our tests the cohesive energies of 22 transition metals missed by 0.4 eV per atom on average, and a compound carries its elements' errors in proportion.", "The states at the Fermi level are averaged over about 0.1 eV.", "Our list of phases has no other structure of this formula, so none was compared.", "r²SCAN puts the magnetic metals Cr, Fe and Co too low in energy beside many of their compounds, so one that has been made can seem unstable, most of all where that element is among its competing phases. In our tests, the formation energies of CoSb, Co₂P, Zr₂Co, HfCo₂, FeGe, FeSi and Cr₃Si lay about 0.1 to 0.2 eV per atom above measured ones, but those of Pt's alloys with Cr or Fe (CrPt₃, FePt, FePt₃ and Fe₃Pt) lay about as far below.", "r²SCAN can give a metal moments that are too large, or that the real one lacks, and can choose the wrong order."], "values": {"formation_energy_eV_per_atom": -0.911, "energy_above_hull_meV_per_atom": 125, "cohesive_energy_eV_per_atom": 4.68, "band_gap_eV": 0.0, "states_at_fermi_level_per_eV_per_atom": 0.28, "unenhanced_sommerfeld_coefficient_mJ_per_K2_per_mol_of_atoms": 0.65, "density_g_per_cm3": 6.06, "volume_Å3_per_atom": 16.93, "magnetic_order": "ferromagnetic", "kind_of_order_is_decided_in_this_method": true, "net_moment_μB_per_formula_unit": 3.7, "dimensions_of_bonding": 3, "is_polar": false, "nearest_neighbours_Å": {"Cr–P": 2.3, "Fe–P": 2.3, "La–P": 3.14}, "neighbours": {"La": "8 P at 3.14 Å, 4 Cr at 3.54 Å, 4 Fe at 3.54 Å and 4 La at 3.75 Å [LaP₈ cube]", "Cr": "4 P at 2.30 Å, 4 Fe at 2.65 Å and 4 La at 3.54 Å [CrP₄ tetrahedron]", "Fe": "4 P at 2.30 Å and 4 Cr at 2.65 Å [FeP₄ tetrahedron]", "P": "2 Cr at 2.30 Å, 2 Fe at 2.30 Å and 4 La at 3.14 Å"}, "shortest_distances_of_other_pairs_Å": {"Cr–Cr": 3.75, "Fe–Fe": 3.75}, "lowest_mixture_of_other_formulas": [{"formula": "CrFeP", "space_group": "Pnma", "share_of_atoms": 0.6, "formation_energy_eV_per_atom": -0.511, "structure_is_from": "the Materials Project"}, {"formula": "LaP", "space_group": "Fm-3m", "share_of_atoms": 0.4, "formation_energy_eV_per_atom": -1.823, "structure_is_from": "the Materials Project"}], "energy_above_that_mixture_meV_per_atom": 125}, "structure": {"cell": {"a": 3.752, "c": 12.025}, "sites": [["La", "2a", 0, 0, 0], ["Cr", "2c", 0, 0.5, 0.25], ["Fe", "2d", 0, 0.5, 0.75], ["P", "4e", 0, 0, 0.3602]], "relaxed_in": "r²SCAN", "before_relaxation": {"source": "a calculated one from the Alexandria database", "space_group": "I-4m2", "cell": {"a": 3.801, "c": 11.543}, "sites": [["La", "2a", 0, 0, 0], ["Cr", "2c", 0, 0.5, 0.25], ["Fe", "2d", 0, 0.5, 0.75], ["P", "4e", 0, 0, 0.3589]]}}, "notes_on_the_results": {"notes": ["Through its 8 P, La shares faces with 4 La, edges with 4 La, 4 Cr and 4 Fe, and corners with 8 Cr and 8 Fe. Through its 4 P, Cr shares edges with 4 La and 4 Fe, and corners with 8 La and 4 Cr (Cr–P–Cr 110°). Through its 4 P, Fe shares edges with 4 La and 4 Cr, and corners with 8 La and 4 Fe (Fe–P–Fe 110°).", "The formation energy is relative to double hcp La, antiferromagnetic bcc Cr, ferromagnetic bcc Fe and black P (measured enthalpies usually start from red P or else from white P, which lies higher).", "Its electrons could fill whole bands, but these overlap the next by at least 1.96 eV."]}, "run_times": {"relaxation_and_ground_state": ["The learned potential PET-OMat, first guess at the structure, which DFT may not use (5 atoms): 10 s on 4 vCPUs (AMD EPYC).", "r²SCAN single point, 16 runs: from 8 s (5 atoms, 100 k-points, spin-polarised) to 51 s (10 atoms, 512 k-points, spin-polarised) on 4 vCPUs (Intel Xeon), summing to 7.4 min.", "r²SCAN single point, 5 runs (spin-polarised): from 12 s (10 atoms, 288 k-points, light settings) to 47 s (20 atoms, 256 k-points) on 16 vCPUs, summing to 2.1 min.", "r²SCAN relaxation, 2 runs (5 atoms, 512 k-points, spin-polarised, 5 steps): 55 to 59 s each on 4 vCPUs (Intel Xeon).", "r²SCAN relaxation, 2 runs (10 atoms, 256 k-points, spin-polarised): 40 s (5 steps) and 45 s (7 steps) on 16 vCPUs (Intel Xeon).", "r²SCAN single point (10 atoms, 256 k-points, spin-polarised, light settings): 77 s on 4 vCPUs (Intel Xeon).", "r²SCAN single point with band energies (5 atoms, 1,024 k-points, bands at 256 k-points, spin-polarised): 19 s on 16 vCPUs (Intel Xeon).", "Together these used 1.8 vCPU-hours."]}}